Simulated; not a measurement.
{"series": "Grain boundaries in Ir (fcc): the misorientation of the (310) twin, on other planes through [001]", "what_changes": "the plane's inclination to (310)", "about": "These values are gathered from the members' own records, and the series may have further members that aren't given here. A pair of members is compared in the methods that have both. The methods disagree on it if two put it in opposite orders, each by more than any stated margin, and it's otherwise too close to tell if one is within that margin. Signs are counted likewise. A percentage is null where the mean size is within the margin. Agreement between methods doesn't show that they're right.", "quantities": [{"quantity": "the boundary's energy, in J/m²", "methods_and_checks": ["DFT at 0 K in the DFT code, on the lowest form that a search with potentials found, but for any that was set aside. r²SCAN relaxed it, and PBEsol and RPBE are single points, scaled to their own bulk volumes. The parted faces keep the boundary's repeat, with no larger reconstruction, and may keep part of the boundary. This sort missed its lab check, of clean boundaries in metals. The median of three of our higher-energy boundaries stood for a polycrystal. The energies were measured hot, and ours are at 0 K. Works of separation are unchecked."], "members": [{"member": "0.0°, Σ5 (310)[001] symmetric tilt boundary", "r²SCAN": 1.66, "PBEsol": 1.817, "RPBE": 1.519}, {"member": "18.4°, Σ5 (430)/(100)[001] asymmetric tilt boundary", "r²SCAN": 1.814, "PBEsol": 1.987, "RPBE": 1.661}, {"member": "26.6°, Σ5 (110)/(7-10)[001] asymmetric tilt boundary", "r²SCAN": 1.825, "PBEsol": 2.002, "RPBE": 1.673}, {"member": "31.0°, Σ5 (670)/(9-20)[001] asymmetric tilt boundary", "r²SCAN": 1.824, "PBEsol": 1.997, "RPBE": 1.67}, {"member": "45.0°, Σ5 (210)[001] symmetric tilt boundary", "r²SCAN": 1.634, "PBEsol": 1.799, "RPBE": 1.504}], "agreement": {"margin": 0.02, "all methods": {"on_each_member's_sign": {"agree": 5, "disagree": 0}, "on_each_pair's_order": {"agree": 6, "disagree": 0, "too_close_to_tell": 4}}, "PBEsol against r²SCAN": {"on_each_member's_sign": {"agree": 5, "disagree": 0}, "on_each_pair's_order": {"agree": 6, "disagree": 0, "too_close_to_tell": 4}, "mean_difference": 0.169, "mean_absolute_difference_as_percent_of_the_mean_size": 9.6, "mean_absolute_difference_in_changes_between_members_as_percent_of_their_mean_size": 8.8}, "RPBE against r²SCAN": {"on_each_member's_sign": {"agree": 5, "disagree": 0}, "on_each_pair's_order": {"agree": 6, "disagree": 0, "too_close_to_tell": 4}, "mean_difference": -0.146, "mean_absolute_difference_as_percent_of_the_mean_size": 8.3, "mean_absolute_difference_in_changes_between_members_as_percent_of_their_mean_size": 11.0}}}, {"quantity": "the work of separation, in J/m²", "methods_and_checks": ["DFT at 0 K in the DFT code, on the lowest form that a search with potentials found, but for any that was set aside. r²SCAN relaxed it, and PBEsol and RPBE are single points, scaled to their own bulk volumes. The parted faces keep the boundary's repeat, with no larger reconstruction, and may keep part of the boundary. This sort missed its lab check, of clean boundaries in metals. The median of three of our higher-energy boundaries stood for a polycrystal. The energies were measured hot, and ours are at 0 K. Works of separation are unchecked."], "members": [{"member": "0.0°, Σ5 (310)[001] symmetric tilt boundary", "r²SCAN": 5.01, "PBEsol": 5.27, "RPBE": 4.09}, {"member": "18.4°, Σ5 (430)/(100)[001] asymmetric tilt boundary", "r²SCAN": 4.63, "PBEsol": 4.83, "RPBE": 3.74}, {"member": "26.6°, Σ5 (110)/(7-10)[001] asymmetric tilt boundary", "r²SCAN": 4.81, "PBEsol": 5.04, "RPBE": 3.9}, {"member": "31.0°, Σ5 (670)/(9-20)[001] asymmetric tilt boundary", "r²SCAN": 4.88, "PBEsol": 5.12, "RPBE": 3.96}, {"member": "45.0°, Σ5 (210)[001] symmetric tilt boundary", "r²SCAN": 5.07, "PBEsol": 5.34, "RPBE": 4.14}], "agreement": {"margin": 0.04, "all methods": {"on_each_member's_sign": {"agree": 5, "disagree": 0}, "on_each_pair's_order": {"agree": 10, "disagree": 0}}, "PBEsol against r²SCAN": {"on_each_member's_sign": {"agree": 5, "disagree": 0}, "on_each_pair's_order": {"agree": 10, "disagree": 0}, "mean_difference": 0.24, "mean_absolute_difference_as_percent_of_the_mean_size": 4.9, "mean_absolute_difference_in_changes_between_members_as_percent_of_their_mean_size": 15.7}, "RPBE against r²SCAN": {"on_each_member's_sign": {"agree": 5, "disagree": 0}, "on_each_pair's_order": {"agree": 10, "disagree": 0}, "mean_difference": -0.914, "mean_absolute_difference_as_percent_of_the_mean_size": 18.7, "mean_absolute_difference_in_changes_between_members_as_percent_of_their_mean_size": 8.3}}}, {"quantity": "the excess volume, in Å³/Å²", "methods_and_checks": ["DFT at 0 K in the DFT code, on the lowest form that a search with potentials found, but for any that was set aside. r²SCAN relaxed it, and PBEsol and RPBE are single points, scaled to their own bulk volumes. The parted faces keep the boundary's repeat, with no larger reconstruction, and may keep part of the boundary. This sort missed its lab check, of clean boundaries in metals. The median of three of our higher-energy boundaries stood for a polycrystal. The energies were measured hot, and ours are at 0 K. Works of separation are unchecked."], "members": [{"member": "0.0°, Σ5 (310)[001] symmetric tilt boundary", "r²SCAN": 0.4}, {"member": "18.4°, Σ5 (430)/(100)[001] asymmetric tilt boundary", "r²SCAN": 0.43}, {"member": "26.6°, Σ5 (110)/(7-10)[001] asymmetric tilt boundary", "r²SCAN": 0.43}, {"member": "31.0°, Σ5 (670)/(9-20)[001] asymmetric tilt boundary", "r²SCAN": 0.43}, {"member": "45.0°, Σ5 (210)[001] symmetric tilt boundary", "r²SCAN": 0.4}]}]}